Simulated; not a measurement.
{"material": "amorphous Zr₅₉Hf₄₁ oxynitride with 5% N", "family": "amorphous high-κ oxides", "design": {"base": "Zr", "second": "Hf", "second_percent": 41, "third": null, "third_percent": 0, "fourth": null, "fourth_percent": 0, "nitrogen": 5}, "nominal_atomic_percent": {"Hf": 13.89, "N": 3.31, "O": 62.81, "Zr": 19.99}, "method": "One cell of this glass, which learned potentials quenched from the melt and DFT then relaxed. One cell's values scatter about the glass's. Springs kept the hot anions from pairing. So fast a quench leaves more disorder than a real glass has, and the composition may really crystallise or unmix. VASP then calculated the cells in r²SCAN+rVV10 at one k-point, without spin. A cell counts as relaxed if no force is over 0.15 eV/Å. A learned potential proposes how the ions follow a strain or a field, and directions in which it slides are pinned. That can leave one cell's modulus a fifth too high. The moduli are Voigt's averages, an upper bound. Neighbours are counted within 1.32 times the cation's usual distance to its three nearest anions, and their means are over the cations. The mean bond length averages each kind of bond's median. The formation energy is from the elements' crystals and molecules, whose runs had their own cutoff and k-meshes, with no correction. The electrons' responses are plain r²SCAN's. The spectrum is of independent electrons on a finer mesh, with the empty bands raised by HSE06's shift. Tauc's line is fitted where α is 30,000 to 200,000 per cm, and no gap is given where it ends well below the cells' lowest transitions. The index is at 633 nm, from ε∞ in a finite field, with that spectrum's dispersion.", "check_against_measurements": {"summary": "Against measurements on dense films and bulk glasses of oxides and oxynitrides, this method's mean error, and its root-mean-square error in a change, were: density 1% low and 5% (45 cases); Young's modulus 18% low and 21% (29 cases); index 1% high and 3% (34 cases); dielectric constant κ 3% low and 37% (76 cases); Tauc gap 13% low and 23% (31 cases, and 1 with no value). Over amorphous materials of all sorts, they were 1% high and 2% for 50 bond lengths, and 1% high and 13% for 53 coordination numbers. No formation energy or thermal conductivity was compared.", "properties": {"density": {"bar": "met", "least_change_taken_as_resolved": "12%"}, "Young's modulus": {"bar": "missed, with an error in a change of 21% (23% among films), against a bar of 11% and 64% for predicting no change", "least_change_taken_as_resolved": "26%"}, "refractive index": {"bar": "missed, with an error in a change of 4.1% among films, against a bar of 3.5% and 19% for predicting no change", "least_change_taken_as_resolved": "7%"}, "dielectric constant κ": {"bar": "missed, with an error in a change of 37% (45% among films), against a bar of 15% and 90% for predicting no change", "least_change_taken_as_resolved": "57%"}, "Tauc gap": {"bar": "missed, with an error in a change of 23%, against a bar of 9% and 39% for predicting no change", "least_change_taken_as_resolved": "26%"}, "mean bond length": {"bar": "missed, with an error in a change of 2.7% among films, against a bar of 2% and 22% for predicting no change", "least_change_taken_as_resolved": "4%"}, "mean coordination number": {"bar": "missed, with an error in a change of 13% (15% among films), against a bar of 10% and 69% for predicting no change", "least_change_taken_as_resolved": "17%"}}}, "known_limit": "In the comparison with measurements, five of nine films with much La or Zr had a calculated κ of 1.6 to 1.8 times the measured one, though two of LaLuO₃ had a third too little. So a rise in κ that comes from adding either may not be real.", "atoms_in_the_cell": {"Hf": 14, "N": 4, "O": 62, "Zr": 20}, "density_g_per_cm3": 7.103, "youngs_modulus_gpa": 143.834, "mean_coordination": 6.382, "mean_bond_length_angstrom": 2.12, "formation_energy_ev_per_atom": -3.542, "bulk_modulus_gpa": 132.347, "shear_modulus_gpa": 54.529, "failures": [], "structure_from_the_learned_potential": {"cubic_cell_side_angstrom": 10.812, "positions_angstrom": {"Hf": [[7.701, 9.675, 6.92], [4.849, 4.074, 6.556], [10.664, 1.226, 6.174], [2.133, 9.088, 3.336], [1.734, 5.138, 10.067], [2.745, 1.469, 4.039], [3.278, 0.878, 7.412], [8.436, 10.295, 0.038], [5.559, 8.034, 2.011], [0.263, 7.755, 0.26], [5.504, 1.545, 1.833], [4.794, 10.091, 5.079], [3.974, 6.879, 5.042], [7.887, 3.277, 0.31]], "N": [[9.745, 7.267, 1.824], [1.194, 2.234, 2.934], [5.868, 3.429, 0.87], [9.428, 8.565, 10.068]], "O": [[0.368, 5.554, 6.859], [4.408, 9.266, 0.7], [0.034, 3.259, 5.705], [1.405, 1.182, 10.808], [7.284, 7.966, 3.107], [7.636, 5.263, 4.043], [2.742, 0.124, 2.352], [1.31, 6.119, 1.023], [7.785, 6.248, 9.427], [3.447, 3.055, 7.7], [9.251, 1.898, 0.78], [7.038, 2.552, 2.946], [5.624, 0.417, 3.536], [5.114, 6.27, 3.487], [9.936, 2.094, 7.867], [0.265, 8.721, 4.203], [3.88, 2.559, 2.724], [3.227, 3.916, 10.715], [4.907, 1.199, 8.717], [6.539, 0.102, 5.973], [0.601, 3.709, 0.61], [2.562, 7.675, 6.461], [8.272, 8.967, 5.078], [4.035, 9.89, 6.973], [10.624, 8.05, 7.292], [7.017, 8.746, 0.627], [5.454, 3.741, 4.601], [4.19, 8.706, 3.504], [2.802, 6.474, 9.059], [4.037, 1.321, 0.34], [6.619, 0.51, 0.432], [5.312, 4.744, 8.577], [9.31, 6.648, 5.419], [9.177, 3.733, 9.599], [5.568, 8.267, 5.545], [9.221, 10.366, 1.952], [9.588, 3.591, 3.142], [3.102, 5.018, 5.793], [7.222, 10.119, 8.907], [5.633, 5.98, 6.329], [2.642, 10.368, 4.796], [0.181, 5.54, 3.986], [2.253, 7.14, 4.005], [1.431, 8.87, 9.664], [9.452, 10.511, 7.026], [8.471, 4.986, 1.224], [6.139, 6.317, 1.175], [7.637, 7.595, 7.248], [5.077, 8.17, 8.887], [1.359, 9.008, 1.458], [10.739, 6.201, 9.643], [8.485, 4.878, 7.058], [1.131, 3.649, 8.766], [6.959, 2.686, 9.409], [6.309, 2.779, 6.873], [9.887, 0.348, 9.733], [1.895, 1.88, 5.964], [3.362, 10.245, 9.276], [10.102, 0.529, 4.379], [4.328, 1.403, 5.584], [8.441, 2.493, 5.611], [1.228, 0.169, 7.626]], "Zr": [[2.573, 10.306, 0.368], [10.096, 1.696, 2.759], [9.248, 8.895, 3.293], [8.15, 3.047, 7.768], [7.276, 7.065, 5.057], [10.666, 9.7, 8.537], [9.408, 4.527, 5.032], [8.061, 6.969, 0.513], [1.633, 3.908, 6.794], [2.356, 2.538, 1.215], [4.92, 3.009, 9.755], [9.529, 6.475, 8.001], [3.06, 8.328, 8.319], [5.414, 10.3, 9.812], [6.136, 6.577, 8.323], [10.496, 5.207, 2.06], [10.634, 2.322, 9.838], [0.668, 7.068, 5.435], [6.17, 4.603, 2.755], [6.537, 1.966, 4.923]]}}, "structure_relaxed_by_dft": {"cubic_cell_side_angstrom": 10.788, "positions_angstrom": {"Hf": [[7.676, 9.636, 6.905], [4.831, 4.051, 6.532], [10.625, 1.209, 6.145], [2.141, 9.07, 3.336], [1.741, 5.133, 10.057], [2.738, 1.472, 4.042], [3.27, 0.877, 7.409], [8.412, 10.295, 0.032], [5.546, 8.007, 2.005], [0.279, 7.744, 0.276], [5.478, 1.534, 1.834], [4.791, 10.066, 5.076], [3.972, 6.852, 5.035], [7.868, 3.279, 0.31]], "N": [[9.728, 7.258, 1.83], [1.168, 2.211, 2.934], [5.849, 3.423, 0.875], [9.399, 8.532, 10.027]], "O": [[0.355, 5.531, 6.845], [4.396, 9.25, 0.7], [0.035, 3.24, 5.669], [1.39, 1.181, 10.782], [7.261, 7.967, 3.099], [7.619, 5.238, 4.032], [2.762, 0.146, 2.353], [1.336, 6.127, 1.033], [7.76, 6.209, 9.407], [3.439, 3.035, 7.695], [9.221, 1.884, 0.765], [7.033, 2.518, 2.928], [5.6, 0.415, 3.534], [5.114, 6.271, 3.472], [9.939, 2.104, 7.835], [0.288, 8.713, 4.212], [3.856, 2.573, 2.717], [3.224, 3.916, 10.706], [4.914, 1.193, 8.696], [6.528, 0.101, 5.962], [0.596, 3.714, 0.609], [2.576, 7.653, 6.439], [8.25, 8.956, 5.069], [4.034, 9.872, 6.964], [10.612, 8.022, 7.273], [6.996, 8.745, 0.628], [5.438, 3.726, 4.579], [4.191, 8.686, 3.51], [2.789, 6.468, 9.03], [4.019, 1.327, 0.333], [6.601, 0.519, 0.433], [5.285, 4.727, 8.546], [9.297, 6.647, 5.363], [9.159, 3.731, 9.566], [5.564, 8.243, 5.553], [9.206, 10.341, 1.937], [9.556, 3.584, 3.126], [3.088, 4.989, 5.775], [7.218, 10.097, 8.889], [5.622, 5.95, 6.303], [2.646, 10.347, 4.799], [0.201, 5.512, 3.979], [2.259, 7.117, 3.989], [1.428, 8.868, 9.664], [9.418, 10.495, 7.014], [8.459, 4.987, 1.21], [6.119, 6.302, 1.151], [7.629, 7.567, 7.234], [5.061, 8.155, 8.864], [1.354, 9.015, 1.47], [10.718, 6.184, 9.647], [8.47, 4.876, 7.033], [1.135, 3.646, 8.758], [6.938, 2.694, 9.39], [6.3, 2.777, 6.853], [9.844, 0.359, 9.688], [1.889, 1.872, 5.957], [3.351, 10.24, 9.251], [10.031, 0.488, 4.357], [4.325, 1.408, 5.583], [8.441, 2.463, 5.608], [1.226, 0.161, 7.608]], "Zr": [[2.569, 10.296, 0.367], [10.035, 1.679, 2.746], [9.247, 8.895, 3.31], [8.137, 3.044, 7.753], [7.261, 7.042, 5.034], [10.632, 9.674, 8.519], [9.39, 4.52, 5.011], [8.047, 6.974, 0.503], [1.615, 3.886, 6.78], [2.343, 2.533, 1.225], [4.898, 3.003, 9.724], [9.511, 6.456, 8.008], [3.049, 8.329, 8.296], [5.405, 10.265, 9.786], [6.116, 6.552, 8.302], [10.482, 5.194, 2.06], [10.618, 2.318, 9.808], [0.674, 7.045, 5.424], [6.143, 4.587, 2.744], [6.535, 1.953, 4.917]]}}, "run_times": ["melt and quench on the learned potential PET-MAD-S 1.6 (with VASP's single points, to correct its pressure), 6 runs (95 to 101 atoms): 6,926 to 11,634 s each on 4 vCPUs (AMD EPYC).", "r²SCAN+rVV10 relaxation in VASP, 6 runs (95 to 101 atoms): 214 to 540 s each on 16 vCPUs (AMD EPYC, Intel Xeon).", "r²SCAN response to a field in VASP, 4 runs (95 to 100 atoms): 1,597 to 1,911 s each on 16 vCPUs (AMD EPYC, Intel Xeon).", "r²SCAN+rVV10 force constants in VASP, 4 runs (95 to 100 atoms): 559 to 881 s each on 16 vCPUs (Intel Xeon).", "r²SCAN+rVV10 elastic constants in VASP, 6 runs (95 to 101 atoms): 802 to 1,366 s each on 16 vCPUs (AMD EPYC, Intel Xeon).", "HSE06 levels in VASP, 4 runs (95 to 100 atoms): 126 to 337 s each on 16 vCPUs (AMD EPYC, Intel Xeon).", "r²SCAN optical spectrum in VASP, 4 runs (95 to 100 atoms): 350 to 1,339 s each on 16 vCPUs (AMD EPYC)."]}